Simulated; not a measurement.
{"formula": "ZrCoNiSi2", "space_group": "I-4m2", "property": "magnetocrystalline anisotropy and orbital moments", "method": {"name": "r²SCAN with spin–orbit coupling, in the projected form, by second variation, summed by tetrahedra, without the spins' canting", "program": "dft", "known_error": "On 20 ferromagnetic metals in our tests, given their measured structures and orders, it had the measured easy direction for 16 and the anisotropy constant within a factor of two for 10, but another order can reverse its sign. r²SCAN has no unique form for spins that can tilt. On 60 random magnets with small cells, in the DFT code but with smearing, older PAW data and coarser k-meshes, the spin–orbit part in its multicollinear form, which we trust less, differed from the projected form's by a median of 21%, and had the other sign for 6."}, "notes": ["The anisotropy is for 0 K, and includes the dipolar energy. We haven't tested the orbital moments against measurements.", "The remaining notes are on the crystal's structure and ground state.", "r²SCAN can give a metal moments that are too large, or that the real one lacks, and can choose the wrong order."], "caution": "Some of these results are doubtful; see the notes after them.", "values": {"anisotropy_constant_MJ_per_m3": -0.017, "anisotropy_energy_meV_per_magnetic_atom": -0.0071, "easy_plane_at_right_angles_to": "c", "direction_is_clear_of_the_k_point_error": true, "orbital_moments_μB": {"spins along c": {"Zr": 0.004, "Co": 0.039, "Ni": 0.014}, "spins along a": {"Zr": 0.006, "Co": 0.037, "Ni": 0.006}}}, "structure": {"cell": {"a": 3.759, "c": 9.598}, "sites": [["Zr", "2a", 0, 0, 0], ["Co", "2c", 0, 0.5, 0.25], ["Ni", "2d", 0, 0.5, 0.75], ["Si", "4e", 0, 0, 0.3778]], "relaxed_in": "r²SCAN", "starting_structure": "a calculated one from the Alexandria database"}, "ground_state": {"method": "r²SCAN", "program": "dft", "energy_above_hull_meV_per_atom": 0, "magnetic_order": "antiferromagnetic"}, "notes_on_the_results": {"notes": ["In the calculated order, spins are parallel out to 5.32 Å, and opposed in half of the Co–Co pairs at 5.49 Å and in none at 7.52 Å. The real crystal's pattern can be another.", "Spin–orbit coupling is added to the collinear state by second variation. In r²SCAN the spin moments within atomic spheres are Zr ±0.10 and 0.00; Co ±0.99; Ni ±0.28 μB.", "The spins lie in the plane at right angles to c. Along c they cost 0.0071 meV per magnetic atom more, so K = −0.0169 MJ/m³, to within about 0.0048 from the k-points and how they are summed.", "In meV per magnetic atom, the energy along a less that along c is made of +0.0003 from spin–orbit coupling in second variation with smearing, +0.0040 from removing the smearing and −0.0114 from the dipolar fields between the atoms (without a sample's shape). Half the change in each element's spin–orbit energy is Zr −0.0194, Co +0.0152, Ni +0.0023, Si +0.0016. That splits what two elements cause together equally between them, and would add up to the first part if second order were exact. The shares leave out what removing the smearing adds, so they are at best a rough guide to which element causes the anisotropy.", "Orbital moments are means over a site's atoms, projected on orthogonalised (Löwdin) atomic orbitals, in second variation, and positive where parallel to the atom's spin.", "The elements' parts nearly cancel, so second variation may be far off a self-consistent result.", "The dipolar part is summed over the spin density of the run without spin–orbit coupling. It leaves out each atom's field on itself, taking an atom to be all the points that lie nearest to it. With touching spheres as the atoms, it would be −0.0116 meV per magnetic atom, in place of −0.0114.", "In its projected form, r²SCAN sees the spin density only along the direction that is being tested, so a tilt of the spins away from that direction has no exchange field. Symmetry lets the spins cant when they lie along some of these directions. The projected form leaves out the energy of that canting, which can exceed the whole anisotropy, and reverse its sign.", "By the DFT code's own check, second variation's spin–orbit part may be off even in sign, through terms of higher order in the coupling or too coarse a k-mesh.", "The finest k-mesh has 1,296 points. The directions' energies are summed on it by tetrahedra, which have no smearing but converge more slowly with the k-mesh. The density, the spin and orbital moments and the elements' shares have a Gaussian smearing of 0.1 eV. The PAW data and the cutoff, of 561 eV, are the defaults of the DFT code."]}, "run_times": {"this_property": ["r²SCAN single point (20 atoms, 162 k-points, spin-polarised): 60 s on 8 vCPUs (Intel Xeon).", "NumPy and SciPy, dipolar sum over the spin density: 13 s on 8 vCPUs (Intel Xeon).", "r²SCAN single point with force-theorem magnetic anisotropy, continued from the converged state, 2 runs (20 atoms, 162 k-points, spin-polarised): 2.8 min and 8.9 min (1,296-point k-mesh for the non-self-consistent bands) on 8 vCPUs (Intel Xeon).", "Together these used 1.7 vCPU-hours."]}}